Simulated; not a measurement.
{"subject": "Diffusion of F as an interstitial along the coincidence interface of C54 TiSi2(001) with Ta-terminated WC-type TaN(0001)", "series": ["Interstitials diffusing along the coincidence interface of C54 TiSi2(001) with Ta-terminated WC-type TaN(0001), in which the moving element changes", "Diffusion of F as an interstitial along interfaces of TiSi2 (C54), in which the liner or cap changes"], "method": "Plane-wave PAW r²SCAN, at a cutoff of 570 eV, with no spin–orbit coupling, zero-point energy, tunnelling or entropy. The periodic cell has 259 sites and one defect, 12.6 Å from its images. Its size is fixed, as are the atoms at its second interface, 13.0 Å away through the TiSi2 and 11.2 Å on the other side. The perfect crystal's cell has 96 sites, and meshes that are about as dense. A learned potential proposed the defect's forms and the hops between them, some of several atoms at once, from 4.5 Å into the TiSi2, where heights are negative, to 1.0 Å beyond the interface. The guest wasn't tried on the sites of the TaN or inside that, where it may lie lower. An optimiser of ours then relaxed on r²SCAN's forces the forms that might be lowest, and the forms and saddles of the lowest routes, aiming at 0.03 eV/Å, on 4 k-points and with a Gaussian smearing of 0.25 eV. Those runs had no spin. Hops in which atoms pass from site to site in a ring round the cell, or that take an antisite about half its width from the rest of the defect, were left out. Each relaxed hop was traced from end to end, in steps that move no atom by more than about 1 Å, so a short one may have no points but its ends and its top. No frequencies were calculated. Each energy is a single point on 19 k-points, with a search for lower electronic states, extrapolated from a smearing of 0.15 eV. There the program solves a few k-points and interpolates to the rest, and the search's trials take a coarser mesh. The other methods are such single points on r²SCAN's deciding structures, on 19 k-points, scaled to their own volume of TiSi2: PBEsol (510 eV, lengths × 0.996) and RPBE (510 eV, lengths × 1.0114). Lengths, charges and moments are r²SCAN's. A route is a chain of hops that carries F on without end, at least partly along the named direction, and its migration barrier is its highest point over that defect's lowest form. Each migration barrier counts from the lowest state in its own cell, so where the interface binds the mover it can have a higher one than the crystal and still carry more.", "known_errors": "In random cases without a gap, a second search, twice as hard and on another potential, changed the easiest direction's value by 0.03 eV on average (2% of the mean value), and by over 0.1 eV in 4 of 32, and the other direction's by 0.02 eV on average (1% of the mean value), and by over 0.1 eV in 3 of 32. In tests, mostly of metals' grain boundaries, a new search in a cell of about twice the area changed the easiest direction's value by 0.15 eV on average (8% of the mean value), and by over 0.1 eV in 7 of 12, and the other direction's by 0.13 eV on average (6% of the mean value), and by over 0.1 eV in 3 of 11. One ordered boundary or interface at 0 K isn't a real one, which is more disordered and has many routes.", "lab_check": "This sort missed its lab check, of activation energies along wires' interfaces. Differences between liners or caps were off by 0.39 eV, or 128% of their measured size. Real liners and caps are often amorphous, and ours are crystals.", "clean_interface": {"method": "r²SCAN", "surface_cells_of_wire_and_partner": [7, 19], "angle_between_their_shortest_lattice_vectors_deg": 4.2, "wire_strain_percent": 0, "partner_principal_strains_percent": [-1.2, -1.8], "wire_thickness_A": 13.0, "partner_thickness_A": 11.1, "wire_atoms_in_a_full_layer": 21, "wire_atoms_added_at_the_interface": 0, "wires_outer_layers": [{"atoms": 21, "spacing_from_the_partners_first_layer_A": 2.35}], "pairs_across_the_interface": {"Si-N": {"shortest_A": 3.7}, "Si-Ta": {"shortest_A": 2.55, "within_3.37_A": {"pairs_per_nm2": 26.2, "mean_A": 2.8}}, "Ti-N": {"shortest_A": 3.95}, "Ti-Ta": {"shortest_A": 2.62, "within_3.96_A": {"pairs_per_nm2": 21.8, "mean_A": 3.23}}}, "work_of_separation_J_m2": 4.22, "work_of_parting_one_layer_within_the_wire_J_m2": 2.88, "found_by": "learned potentials' searches over translations and the number of the wire's formula units, with the lowest forms relaxed in r²SCAN. The orientation and termination were chosen, and the interface was kept sharp."}, "doubts": ["Some of these results are doubtful; see the notes after them."], "in_the_perfect_crystal": [{"defect": "F as an interstitial", "searched": {"PET-MAD": {"starts": 33, "forms": 4, "paths": 138}, "r²SCAN": {"forms": 4, "paths": 5, "further_tops_looked_at": 2}}, "forms": [{"form": "A", "F": {"neighbours_A": {"Si": [1.73], "Ti": [1.97, 2.13]}, "next_atom_beyond_those_A": 2.63, "Voronoi_volume_A3": 11.0, "Bader_charge_e": -0.95}, "atoms_between_sites": ["F", "Si"], "host_atoms_well_off_their_sites": 1, "over_the_lowest_form_eV": {"r²SCAN": 0.0}}, {"form": "B", "F": {"neighbours_A": {"Si": [1.77, 2.11], "Ti": [2.27, 2.31]}, "next_atom_beyond_those_A": 2.72, "Voronoi_volume_A3": 11.3, "Bader_charge_e": -0.99}, "atoms_between_sites": ["F", "Si"], "host_atoms_well_off_their_sites": 1, "over_the_lowest_form_eV": {"r²SCAN": 0.03}}, {"form": "C", "F": {"neighbours_A": {"Si": [1.73], "Ti": [1.98, 2.05]}, "next_atom_beyond_those_A": 2.48, "Voronoi_volume_A3": 10.6, "Bader_charge_e": -0.96}, "over_the_lowest_form_eV": {"r²SCAN": 0.15}}], "main_hops": [{"hop": 1, "between_forms": ["B", "A"], "atoms_that_move_A": [["F", 1.55]], "F_at_the_top": {"neighbours_A": {"Si": [1.72], "Ti": [2.0]}, "next_atom_beyond_those_A": 2.35, "Voronoi_volume_A3": 11.7, "Bader_charge_e": -0.96}, "top_over_its_two_ends_eV": {"r²SCAN": [0.2, 0.23]}, "top_over_the_lowest_form_eV": {"r²SCAN": 0.23}}, {"hop": 2, "between_forms": ["C", "C"], "atoms_that_move_A": [["F", 0.88]], "F_at_the_top": {"neighbours_A": {"Si": [1.73], "Ti": [1.95]}, "next_atom_beyond_those_A": 2.38, "Voronoi_volume_A3": 10.6, "Bader_charge_e": -0.95}, "top_over_its_two_ends_eV": {"r²SCAN": [0.08, 0.08]}, "top_over_the_lowest_form_eV": {"r²SCAN": 0.23}}, {"hop": 3, "between_forms": ["A", "C"], "atoms_that_move_A": [["F", 1.51]], "F_at_the_top": {"neighbours_A": {"Ti": [1.95, 2.05], "Si": [2.04, 2.13]}, "next_atom_beyond_those_A": 2.66, "Voronoi_volume_A3": 11.2, "Bader_charge_e": -0.91}, "top_over_its_two_ends_eV": {"r²SCAN": [0.35, 0.19]}, "top_over_the_lowest_form_eV": {"r²SCAN": 0.35}}], "lowest_route_in_any_direction": {"hops_in_a_repeat": 10, "repeat_A": 8.34, "highest_hop": 3, "migration_barrier_eV": {"r²SCAN": 0.35, "PBEsol": 0.29, "RPBE": 0.27}}}], "at_the_interface": [{"defect": "F as an interstitial", "searched": {"PET-MAD": {"starts": 224, "forms": 172, "paths": 736}, "r²SCAN": {"forms": 24, "paths": 17, "further_tops_looked_at": 28}}, "forms": [{"form": "A", "F": {"height_A": -0.91, "neighbours_A": {"Ti": [1.97], "Ta": [2.08]}, "next_atom_beyond_those_A": 2.61, "Voronoi_volume_A3": 14.8, "Bader_charge_e": -0.81, "moment_muB": -0.0}, "atoms_between_sites": ["F", "Si", "Si", "Ti"], "host_atoms_well_off_their_sites": 3, "over_the_lowest_form_eV": {"r²SCAN": 0.0}}, {"form": "B", "F": {"height_A": -1.15, "neighbours_A": {"Ti": [1.98, 2.29], "Ta": [2.27], "Si": [2.31, 2.57]}, "next_atom_beyond_those_A": 2.96, "Voronoi_volume_A3": 12.9, "Bader_charge_e": -0.85, "moment_muB": -0.0}, "atoms_between_sites": ["F", "Si", "Si", "Si"], "host_atoms_well_off_their_sites": 3, "over_the_lowest_form_eV": {"r²SCAN": 1.28}}, {"form": "C", "F": {"height_A": -0.08, "neighbours_A": {"Ta": [2.11, 2.15, 2.18], "Ti": [2.16]}, "next_atom_beyond_those_A": 2.54, "Voronoi_volume_A3": 12.1, "Bader_charge_e": -0.83, "moment_muB": -0.0}, "atoms_between_sites": ["F", "Si"], "host_atoms_well_off_their_sites": 1, "over_the_lowest_form_eV": {"r²SCAN": 1.4}}, {"form": "D", "F": {"height_A": -1.25, "neighbours_A": {"Ti": [1.96, 2.29], "Si": [2.2, 2.59], "Ta": [2.4]}, "next_atom_beyond_those_A": 2.85, "Voronoi_volume_A3": 12.7, "Bader_charge_e": -0.85, "moment_muB": 0.0}, "atoms_between_sites": ["F", "Si", "Si"], "host_atoms_well_off_their_sites": 2, "over_the_lowest_form_eV": {"r²SCAN": 1.44}}, {"form": "E", "F": {"height_A": -0.84, "neighbours_A": {"Si": [1.8], "Ti": [1.92], "Ta": [2.11]}, "next_atom_beyond_those_A": 2.57, "Voronoi_volume_A3": 12.4, "Bader_charge_e": -0.93, "moment_muB": 0.0}, "atoms_between_sites": ["F", "Si", "Si"], "host_atoms_well_off_their_sites": 1, "over_the_lowest_form_eV": {"r²SCAN": 1.57}}, {"form": "F", "F": {"height_A": -2.05, "neighbours_A": {"Si": [1.73]}, "next_atom_beyond_those_A": 2.13, "Voronoi_volume_A3": 11.7, "Bader_charge_e": -0.96, "moment_muB": -0.0}, "atoms_between_sites": ["F", "Si"], "host_atoms_well_off_their_sites": 1, "over_the_lowest_form_eV": {"r²SCAN": 1.92}}, {"form": "G", "F": {"height_A": -1.7, "neighbours_A": {"Si": [1.8], "Ti": [2.07, 2.1]}, "next_atom_beyond_those_A": 2.65, "Voronoi_volume_A3": 11.5, "Bader_charge_e": -0.96, "moment_muB": -0.0}, "atoms_between_sites": ["F", "Si", "Si", "Si", "Ti"], "host_atoms_well_off_their_sites": 4, "over_the_lowest_form_eV": {"r²SCAN": 2.19}}, {"form": "H", "F": {"height_A": -0.51, "neighbours_A": {"Ti": [1.94], "Ta": [2.25, 2.25], "Si": [2.35, 2.54]}, "next_atom_beyond_those_A": 2.92, "Voronoi_volume_A3": 12.8, "Bader_charge_e": -0.84, "moment_muB": 0.0}, "atoms_between_sites": ["F", "Si", "Si", "Si", "Ti"], "host_atoms_well_off_their_sites": 1, "over_the_lowest_form_eV": {"r²SCAN": 2.3}}], "main_hops": [{"hop": 1, "between_forms": ["G", "F"], "atoms_that_move_A": [["Si", 1.22], ["Ti", 0.93], ["Si", 0.9]], "Si_at_the_top": {"height_A": -1.17, "neighbours_A": {"Ti": [2.44, 2.64, 2.67, 3.06], "Ta": [2.48], "Si": [2.55, 2.82], "F": [2.68]}, "next_atom_beyond_those_A": 3.15, "Voronoi_volume_A3": 15.4, "Bader_charge_e": -0.79, "moment_muB": 0.0}, "top_over_its_two_ends_eV": {"r²SCAN": [0.16, 0.43]}, "top_over_the_lowest_form_eV": {"r²SCAN": 2.35}}, {"hop": 2, "between_forms": ["C", "E"], "atoms_that_move_A": [["F", 1.85]], "F_at_the_top": {"height_A": -0.56, "neighbours_A": {"Ti": [1.95], "Ta": [2.06]}, "next_atom_beyond_those_A": 2.38, "Voronoi_volume_A3": 13.0, "Bader_charge_e": -0.84, "moment_muB": -0.0}, "top_over_its_two_ends_eV": {"r²SCAN": [1.0, 0.83]}, "top_over_the_lowest_form_eV": {"r²SCAN": 2.4}}, {"hop": 3, "between_forms": ["D", "B"], "atoms_that_move_A": [["Si", 2.77], ["Si", 1.1], ["F", 0.98], ["Si", 0.96], ["Si", 0.93]], "F_at_the_top": {"height_A": -1.6, "neighbours_A": {"Si": [1.7], "Ti": [2.05, 2.1]}, "next_atom_beyond_those_A": 2.61, "Voronoi_volume_A3": 11.5, "Bader_charge_e": -0.97, "moment_muB": 0.0}, "top_over_its_two_ends_eV": {"r²SCAN": [0.98, 1.14]}, "top_over_the_lowest_form_eV": {"r²SCAN": 2.42}}, {"hop": 4, "between_forms": ["G", "H"], "atoms_that_move_A": [["F", 1.68]], "F_at_the_top": {"height_A": -1.08, "neighbours_A": {"Si": [1.87], "Ti": [1.95]}, "next_atom_beyond_those_A": 2.44, "Voronoi_volume_A3": 12.0, "Bader_charge_e": -0.92, "moment_muB": -0.0}, "top_over_its_two_ends_eV": {"r²SCAN": [0.24, 0.14]}, "top_over_the_lowest_form_eV": {"r²SCAN": 2.43}}], "lowest_route_along_[110]": {"hops_in_a_repeat": 16, "repeat_A": {"[110]": 2.32, "the normal to [110]": 12.4}, "highest_hop": 4, "migration_barrier_eV": {"r²SCAN": 2.43, "PBEsol": 1.96, "RPBE": 2.17}}, "lowest_route_along_the_normal_to_[110]": {"hops_in_a_repeat": 16, "repeat_A": {"[110]": 2.32, "the normal to [110]": 12.4}, "highest_hop": 4, "migration_barrier_eV": {"r²SCAN": 2.43, "PBEsol": 1.96, "RPBE": 2.17}}}], "result": {"in the perfect crystal": {"migration_barrier_eV": {"r²SCAN": 0.35, "PBEsol": 0.29, "RPBE": 0.27}}, "along [110]": {"migration_barrier_eV": {"r²SCAN": 2.43, "PBEsol": 1.96, "RPBE": 2.17}}, "along the normal to [110]": {"migration_barrier_eV": {"r²SCAN": 2.43, "PBEsol": 1.96, "RPBE": 2.17}}, "segregation_energy_eV_negative_if_bound": {"r²SCAN": -2.83, "PBEsol": -2.32, "RPBE": -2.61}, "easiest_top_over_the_lowest_state_in_the_perfect_crystal_eV": {"r²SCAN": -0.4, "PBEsol": -0.35, "RPBE": -0.44}, "easiest_direction_less_the_perfect_crystal_eV": {"r²SCAN": 2.09, "PBEsol": 1.67, "RPBE": 1.9}, "agreement": "The methods agree on the sign. In r²SCAN, PBEsol and RPBE the migration barrier is higher along the interface. They span 0.42 eV, or 20% of the largest.", "with_the_segregation_energy_counted": {"about": "That difference plus the segregation energy is the change in the activation energy of the flux that this defect carries, while it's dilute and in equilibrium with the perfect crystal. A strongly bound one soon fills its sites, and then gains less. Another defect may carry more.", "easiest_direction_less_the_perfect_crystal_eV": {"r²SCAN": -0.74, "PBEsol": -0.64, "RPBE": -0.71}, "agreement": "The methods agree on the sign. In r²SCAN, PBEsol and RPBE that flux has a lower activation energy along the interface. They span 0.10 eV, or 14% of the largest."}, "log10_rates": {"about": "The common logarithm of (kT/h) exp(−E/kT), per second, with that migration barrier as E. The prefactor is assumed, and entropies and correlation are left out, so it may be off by a few powers of ten. It's for a defect that is already there.", "at_100_C": {"easiest direction": {"r²SCAN": -19.9, "PBEsol": -13.6, "RPBE": -16.4, "spread": 6.3}, "perfect crystal": {"r²SCAN": 8.2, "PBEsol": 9.0, "RPBE": 9.2, "spread": 1.0}}, "at_400_C": {"easiest direction": {"r²SCAN": -5.0, "PBEsol": -1.5, "RPBE": -3.1, "spread": 3.5}, "perfect crystal": {"r²SCAN": 10.5, "PBEsol": 11.0, "RPBE": 11.1, "spread": 0.6}}}}, "structures": {"of": "F as an interstitial, at the interface, relaxed in r²SCAN", "cell_A": [[11.873, 4.1324, 0.0], [2.3153, 12.3972, 0.0], [0.4343, 0.3208, 24.1686]], "interface_at_z_A": 12.08, "symbols": "Ti Si Si Ti Si Si Ti Si Si Ti Si Si Ti Si Si Ti Si Si Ti Si Si N N N N N N N N N N N N N N N N N N N Ta Ta Ta Ta Ta Ta Ta Ta Ta Ta Ta Ta Ta Ta Ta Ta Ta Ta Ta Ti Si Si Ti Si Si Ti Si Si Ti Si Si Ti Si Si Ti Si Si Ti Si Si Ti Si Si Ti Si Si Ti Si Si Ti Si Si Ti Si Si Ti Si Si Ti Si Si Ti Si Si Ti Si Si Ti Si Si Ti Si Si Ti Si Si Ti Si Si Ti Si Si Ti Si Si Ti Si Si Ti Si Si Ti Si Si Ti Si Si Ti Si Si Ti Si Si Ti Si Si Ti Si Si Ti Si Si Ti Si Si Ti Si Si Ti Si Si Ti Si Si Ta Ta Ta Ta Ta Ta Ta Ta Ta Ta Ta Ta Ta Ta Ta Ta Ta Ta Ta N N N N N N N N N N N N N N N N N N N Ta Ta Ta Ta Ta Ta Ta Ta Ta Ta Ta Ta Ta Ta Ta Ta Ta Ta Ta N N N N N N N N N N N N N N N N N N N Ta Ta Ta Ta Ta Ta Ta Ta Ta Ta Ta Ta Ta Ta Ta Ta Ta Ta Ta F", "lowest_form_A": [[2.33, 12.21, 0.25], [2.21, 9.55, 0.19], [5.03, 10.94, 24.16], [2.36, 3.86, 0.28], [2.34, 1.17, 0.48], [4.65, 2.37, 0.06], [7.1, 4.07, 0.21], [9.69, 13.97, 24.17], [11.64, 14.68, 0.18], [4.45, 7.8, 0.21], [4.65, 5.15, 0.07], [6.91, 6.72, 0.06], [9.18, 8.05, 0.25], [9.68, 5.18, 0.04], [11.97, 6.69, 0.05], [6.93, 12.13, 0.25], [6.89, 9.52, 0.03], [9.19, 10.7, 0.47], [11.47, 12.01, 0.26], [11.53, 9.24, 0.04], [1.86, 6.78, 0.02], [4.45, 2.2, 20.54], [9.67, 14.34, 20.48], [6.08, 4.59, 20.5], [4.84, 7.21, 20.48], [8.96, 4.38, 20.5], [7.69, 6.99, 20.48], [6.47, 9.6, 20.47], [14.16, 16.54, 20.51], [10.56, 6.76, 20.51], [9.32, 9.38, 20.54], [8.06, 11.98, 20.53], [1.58, 2.39, 20.55], [12.2, 9.17, 20.5], [10.94, 11.77, 20.55], [3.2, 4.79, 20.52], [1.98, 7.4, 20.51], [12.56, 14.17, 20.53], [3.54, 9.81, 20.48], [5.16, 12.2, 20.52], [2.96, 1.46, 22.1], [8.16, 13.65, 21.95], [4.6, 3.89, 22.01], [3.4, 6.44, 21.97], [7.45, 3.58, 21.88], [6.2, 6.26, 21.99], [4.95, 8.91, 21.86], [12.64, 15.89, 22.02], [8.99, 6.06, 21.97], [7.8, 8.62, 21.98], [6.56, 11.26, 21.94], [11.89, 5.79, 21.98], [10.73, 8.45, 21.97], [9.44, 11.04, 22.1], [1.68, 4.06, 21.97], [12.37, 10.84, 21.98], [11.09, 13.46, 21.98], [2.1, 9.03, 22.01], [3.63, 11.43, 21.97], [12.86, 14.18, 2.37], [3.28, 8.66, 2.29], [3.41, 11.45, 2.37], [1.02, 1.82, 2.39], [5.76, 12.78, 2.41], [3.48, 3.15, 2.37], [8.12, 14.18, 2.29], [10.42, 12.78, 2.38], [8.24, 3.17, 2.29], [3.35, 5.92, 2.2], [5.74, 4.51, 2.26], [5.79, 7.32, 2.26], [8.18, 5.92, 2.19], [10.53, 4.5, 2.3], [10.56, 7.29, 2.26], [5.71, 10.04, 2.27], [8.05, 8.69, 2.35], [8.09, 11.46, 2.41], [10.5, 10.01, 2.38], [0.97, 4.55, 2.3], [12.85, 11.46, 2.33], [3.34, 10.02, 4.45], [3.38, 7.28, 4.41], [5.68, 8.64, 4.38], [3.4, 1.79, 4.49], [5.73, 11.4, 4.45], [8.07, 12.82, 4.47], [10.49, 14.2, 4.46], [10.53, 11.43, 4.47], [12.82, 12.79, 4.5], [5.76, 5.91, 4.39], [5.82, 3.19, 4.41], [8.12, 4.53, 4.4], [10.53, 5.91, 4.42], [12.87, 15.58, 4.48], [0.99, 0.39, 4.47], [8.11, 10.03, 4.47], [8.19, 7.28, 4.38], [10.48, 8.61, 4.48], [12.87, 10.04, 4.48], [1.06, 3.22, 4.5], [3.33, 4.55, 4.43], [2.17, 7.93, 6.6], [4.53, 6.59, 6.52], [4.57, 9.29, 6.52], [4.55, 12.12, 6.55], [6.89, 10.76, 6.54], [6.94, 13.5, 6.59], [9.29, 12.09, 6.54], [11.64, 10.72, 6.63], [11.66, 13.49, 6.63], [4.58, 3.8, 6.55], [6.93, 2.47, 6.54], [6.96, 5.21, 6.51], [9.31, 3.84, 6.61], [2.13, 10.71, 6.57], [11.74, 5.26, 6.59], [6.93, 7.98, 6.47], [9.28, 6.56, 6.54], [9.36, 9.36, 6.56], [11.68, 7.97, 6.64], [2.16, 2.46, 6.63], [2.23, 5.19, 6.63], [4.55, 7.95, 8.74], [4.58, 5.24, 8.55], [6.91, 6.61, 8.51], [6.9, 12.06, 8.73], [6.93, 9.38, 8.55], [9.25, 10.73, 8.7], [11.68, 12.12, 8.82], [11.76, 9.39, 8.79], [2.16, 6.5, 8.82], [6.96, 3.88, 8.71], [9.28, 13.53, 8.54], [11.58, 14.86, 8.79], [13.98, 16.26, 8.68], [2.21, 9.37, 8.67], [4.58, 10.65, 8.54], [9.34, 7.94, 8.64], [9.32, 5.28, 8.75], [11.63, 6.55, 8.81], [2.24, 3.8, 8.85], [2.31, 1.07, 8.68], [4.62, 2.35, 8.76], [3.81, 5.72, 10.78], [6.0, 4.15, 11.11], [5.68, 7.6, 11.1], [5.75, 10.08, 10.77], [7.95, 8.6, 10.51], [8.07, 10.91, 11.18], [10.27, 9.82, 10.81], [12.39, 8.44, 11.04], [13.5, 11.47, 11.08], [9.93, 14.34, 10.82], [11.18, 12.11, 11.3], [9.0, 3.98, 11.06], [12.98, 14.24, 10.83], [3.48, 8.9, 11.11], [3.52, 11.32, 10.5], [7.77, 6.1, 10.76], [11.3, 4.38, 11.26], [10.16, 7.18, 11.05], [1.25, 1.77, 10.81], [5.54, 12.55, 11.11], [3.42, 3.15, 11.09], [2.98, 1.53, 13.26], [8.19, 13.67, 13.24], [4.57, 3.88, 13.29], [3.27, 6.53, 13.3], [7.47, 3.65, 13.27], [6.16, 6.22, 13.22], [4.94, 8.88, 13.31], [12.64, 15.78, 13.36], [9.09, 6.01, 13.23], [7.82, 8.65, 13.12], [6.56, 11.29, 13.29], [11.95, 5.84, 13.31], [10.74, 8.43, 13.3], [9.48, 11.07, 13.3], [1.75, 4.07, 13.28], [12.31, 10.79, 13.29], [11.06, 13.47, 13.39], [2.03, 9.07, 13.33], [3.66, 11.49, 13.13], [4.49, 2.2, 14.75], [9.64, 14.38, 14.76], [6.08, 4.59, 14.74], [4.82, 7.2, 14.73], [8.96, 4.37, 14.77], [7.7, 6.99, 14.67], [6.45, 9.61, 14.7], [14.17, 16.55, 14.74], [10.57, 6.77, 14.75], [9.32, 9.38, 14.7], [8.06, 12.01, 14.74], [1.59, 2.42, 14.75], [12.21, 9.14, 14.76], [10.95, 11.77, 14.78], [3.21, 4.82, 14.75], [1.92, 7.42, 14.79], [12.56, 14.16, 14.82], [3.55, 9.83, 14.72], [5.16, 12.22, 14.7], [2.97, 1.47, 16.18], [8.16, 13.65, 16.19], [4.59, 3.86, 16.18], [3.33, 6.47, 16.19], [7.46, 3.65, 16.18], [6.21, 6.26, 16.15], [4.95, 8.87, 16.16], [12.66, 15.83, 16.21], [9.08, 6.05, 16.16], [7.82, 8.65, 16.14], [6.56, 11.27, 16.16], [11.96, 5.82, 16.18], [10.7, 8.43, 16.18], [9.43, 11.04, 16.19], [1.71, 4.08, 16.19], [12.32, 10.82, 16.2], [11.05, 13.43, 16.22], [2.06, 9.09, 16.2], [3.67, 11.48, 16.15], [4.46, 2.19, 17.64], [9.66, 14.37, 17.64], [6.08, 4.59, 17.62], [4.83, 7.2, 17.61], [8.96, 4.38, 17.63], [7.7, 6.99, 17.61], [6.45, 9.6, 17.6], [14.17, 16.55, 17.63], [10.58, 6.76, 17.63], [9.32, 9.38, 17.62], [8.06, 11.98, 17.63], [1.59, 2.41, 17.64], [12.2, 9.15, 17.64], [10.93, 11.76, 17.65], [3.21, 4.8, 17.63], [1.95, 7.41, 17.64], [12.55, 14.16, 17.65], [3.56, 9.82, 17.62], [5.17, 12.21, 17.62], [2.96, 1.47, 19.1], [8.17, 13.64, 19.08], [4.58, 3.86, 19.08], [3.33, 6.47, 19.08], [7.46, 3.64, 19.06], [6.2, 6.26, 19.06], [4.94, 8.87, 19.05], [12.66, 15.82, 19.09], [9.08, 6.04, 19.07], [7.82, 8.65, 19.06], [6.56, 11.26, 19.07], [11.96, 5.82, 19.08], [10.7, 8.43, 19.08], [9.44, 11.04, 19.1], [1.7, 4.08, 19.09], [12.32, 10.82, 19.09], [11.05, 13.42, 19.09], [2.06, 9.08, 19.08], [3.67, 11.48, 19.07], [8.17, 13.51, 11.17]], "top_of_the_easiest_route_A": [[2.33, 12.21, 0.25], [2.21, 9.55, 0.19], [5.03, 10.94, 24.16], [2.36, 3.86, 0.28], [2.34, 1.17, 0.48], [4.65, 2.37, 0.06], [7.1, 4.07, 0.21], [9.69, 13.97, 24.17], [11.64, 14.68, 0.18], [4.45, 7.8, 0.21], [4.65, 5.15, 0.07], [6.91, 6.72, 0.06], [9.18, 8.05, 0.25], [9.68, 5.18, 0.04], [11.97, 6.69, 0.05], [6.93, 12.13, 0.25], [6.89, 9.52, 0.03], [9.19, 10.7, 0.47], [11.47, 12.01, 0.26], [11.53, 9.24, 0.04], [1.86, 6.78, 0.02], [4.45, 2.2, 20.54], [9.67, 14.34, 20.48], [6.08, 4.59, 20.5], [4.84, 7.21, 20.48], [8.96, 4.38, 20.5], [7.69, 6.99, 20.48], [6.47, 9.6, 20.47], [14.16, 16.54, 20.51], [10.56, 6.76, 20.51], [9.32, 9.38, 20.54], [8.06, 11.98, 20.53], [1.58, 2.39, 20.55], [12.2, 9.17, 20.5], [10.94, 11.77, 20.55], [3.2, 4.79, 20.52], [1.98, 7.4, 20.51], [12.56, 14.17, 20.53], [3.54, 9.81, 20.48], [5.16, 12.2, 20.52], [2.96, 1.46, 22.1], [8.16, 13.65, 21.95], [4.6, 3.89, 22.01], [3.4, 6.44, 21.97], [7.45, 3.58, 21.88], [6.2, 6.26, 21.99], [4.95, 8.91, 21.86], [12.64, 15.89, 22.02], [8.99, 6.06, 21.97], [7.8, 8.62, 21.98], [6.56, 11.26, 21.94], [11.89, 5.79, 21.98], [10.73, 8.45, 21.97], [9.44, 11.04, 22.1], [1.68, 4.06, 21.97], [12.37, 10.84, 21.98], [11.09, 13.46, 21.98], [2.1, 9.03, 22.01], [3.63, 11.43, 21.97], [12.89, 14.24, 2.36], [3.32, 8.71, 2.29], [3.45, 11.51, 2.37], [1.05, 1.88, 2.39], [5.79, 12.84, 2.43], [3.51, 3.2, 2.38], [8.16, 14.25, 2.3], [10.46, 12.85, 2.39], [8.28, 3.24, 2.29], [3.38, 5.96, 2.22], [5.78, 4.57, 2.29], [5.82, 7.38, 2.28], [8.2, 5.98, 2.21], [10.57, 4.57, 2.31], [10.59, 7.35, 2.26], [5.75, 10.1, 2.28], [8.08, 8.76, 2.36], [8.12, 11.52, 2.42], [10.54, 10.08, 2.39], [0.99, 4.6, 2.28], [12.88, 11.53, 2.31], [3.4, 10.1, 4.45], [3.46, 7.35, 4.42], [5.74, 8.71, 4.41], [3.46, 1.86, 4.53], [5.81, 11.47, 4.48], [8.11, 12.89, 4.5], [10.52, 14.28, 4.46], [10.56, 11.51, 4.47], [12.88, 12.86, 4.46], [5.81, 5.98, 4.43], [5.87, 3.27, 4.46], [8.16, 4.62, 4.42], [10.57, 6.0, 4.44], [12.92, 15.65, 4.47], [1.04, 0.47, 4.47], [8.15, 10.11, 4.5], [8.23, 7.36, 4.41], [10.51, 8.69, 4.49], [12.92, 10.11, 4.45], [1.1, 3.28, 4.49], [3.4, 4.61, 4.45], [2.24, 8.04, 6.57], [4.58, 6.66, 6.59], [4.64, 9.42, 6.53], [4.61, 12.23, 6.56], [6.96, 10.84, 6.62], [7.03, 13.61, 6.65], [9.37, 12.23, 6.58], [11.71, 10.81, 6.55], [11.75, 13.62, 6.55], [4.64, 3.94, 6.61], [7.0, 2.6, 6.59], [7.06, 5.34, 6.59], [9.41, 3.98, 6.59], [2.21, 10.83, 6.56], [11.81, 5.38, 6.55], [7.0, 8.07, 6.52], [9.34, 6.69, 6.6], [9.4, 9.47, 6.62], [11.75, 8.1, 6.62], [2.22, 2.6, 6.63], [2.3, 5.32, 6.62], [4.63, 8.07, 8.75], [4.69, 5.35, 8.75], [6.94, 6.73, 8.66], [7.02, 12.19, 8.84], [7.04, 9.43, 8.61], [9.37, 10.86, 8.7], [11.85, 12.24, 8.61], [11.78, 9.53, 8.74], [2.23, 6.68, 8.76], [7.07, 3.99, 8.81], [9.36, 13.65, 8.65], [11.78, 14.98, 8.7], [14.07, 16.39, 8.64], [2.32, 9.47, 8.66], [4.64, 10.8, 8.58], [9.36, 8.1, 8.77], [9.44, 5.36, 8.79], [11.72, 6.73, 8.76], [2.26, 3.95, 8.84], [2.36, 1.2, 8.69], [4.63, 2.55, 8.8], [3.38, 5.78, 10.83], [5.82, 4.76, 11.0], [5.58, 7.45, 11.05], [5.67, 10.05, 10.74], [8.98, 8.75, 11.19], [8.78, 12.15, 11.24], [10.71, 10.56, 10.82], [12.64, 8.85, 11.01], [13.02, 11.77, 10.95], [8.42, 14.57, 10.86], [10.8, 13.24, 10.53], [8.59, 3.36, 11.02], [13.1, 14.39, 10.78], [3.42, 8.65, 11.05], [3.5, 11.51, 10.53], [8.04, 6.28, 10.81], [10.98, 4.55, 11.08], [10.6, 6.97, 11.04], [1.19, 1.89, 10.8], [5.56, 12.77, 10.98], [3.51, 3.13, 11.0], [2.99, 1.51, 13.25], [8.15, 13.55, 13.36], [4.61, 3.86, 13.24], [3.32, 6.51, 13.36], [7.4, 3.65, 13.27], [6.17, 6.22, 13.26], [4.92, 8.89, 13.28], [12.59, 15.77, 13.27], [9.1, 6.02, 13.29], [7.72, 8.56, 13.32], [6.53, 11.23, 13.28], [11.94, 5.8, 13.3], [10.74, 8.38, 13.26], [9.44, 10.92, 13.34], [1.78, 4.04, 13.27], [12.34, 10.72, 13.24], [11.0, 13.38, 13.14], [2.0, 9.04, 13.26], [3.65, 11.47, 13.11], [4.47, 2.19, 14.75], [9.66, 14.34, 14.71], [6.07, 4.58, 14.75], [4.83, 7.19, 14.76], [8.94, 4.34, 14.74], [7.7, 6.93, 14.75], [6.41, 9.59, 14.76], [14.15, 16.52, 14.7], [10.58, 6.75, 14.76], [9.3, 9.29, 14.75], [8.06, 11.93, 14.78], [1.59, 2.38, 14.74], [12.22, 9.11, 14.74], [10.93, 11.73, 14.71], [3.22, 4.8, 14.75], [1.91, 7.4, 14.75], [12.52, 14.12, 14.7], [3.52, 9.81, 14.7], [5.17, 12.18, 14.69], [2.97, 1.45, 16.18], [8.16, 13.63, 16.19], [4.58, 3.84, 16.18], [3.32, 6.46, 16.18], [7.46, 3.62, 16.17], [6.2, 6.24, 16.18], [4.92, 8.86, 16.17], [12.65, 15.8, 16.16], [9.08, 6.01, 16.18], [7.81, 8.62, 16.19], [6.54, 11.24, 16.18], [11.96, 5.8, 16.18], [10.7, 8.4, 16.18], [9.43, 11.01, 16.19], [1.71, 4.06, 16.18], [12.31, 10.8, 16.17], [11.04, 13.4, 16.15], [2.04, 9.07, 16.16], [3.66, 11.46, 16.14], [4.46, 2.18, 17.64], [9.67, 14.35, 17.62], [6.08, 4.57, 17.62], [4.82, 7.19, 17.62], [8.96, 4.35, 17.62], [7.7, 6.96, 17.63], [6.43, 9.58, 17.62], [14.16, 16.53, 17.61], [10.58, 6.75, 17.63], [9.32, 9.36, 17.63], [8.05, 11.96, 17.63], [1.59, 2.39, 17.64], [12.2, 9.14, 17.63], [10.93, 11.75, 17.63], [3.2, 4.79, 17.63], [1.94, 7.4, 17.62], [12.54, 14.14, 17.62], [3.54, 9.8, 17.61], [5.16, 12.19, 17.62], [2.96, 1.46, 19.1], [8.17, 13.64, 19.08], [4.58, 3.85, 19.08], [3.32, 6.46, 19.07], [7.46, 3.63, 19.06], [6.2, 6.25, 19.07], [4.94, 8.86, 19.05], [12.66, 15.81, 19.07], [9.08, 6.03, 19.07], [7.82, 8.65, 19.07], [6.55, 11.26, 19.07], [11.96, 5.81, 19.08], [10.7, 8.43, 19.08], [9.44, 11.03, 19.1], [1.7, 4.07, 19.08], [12.32, 10.82, 19.08], [11.05, 13.42, 19.07], [2.06, 9.08, 19.07], [3.67, 11.47, 19.06], [7.38, 10.94, 11.01]]}, "notes_on_the_results": {"doubts": ["For F as an interstitial, at the interface: its lowest form also has Si and Ti of the clean cell over 0.7 Å from any site, as when the guest pushes an atom aside or takes its place, or the other material flexes. Its routes don't pass that form, so its barriers assume equilibrium between the forms, and leaving it may take more.", "For F as an interstitial, at the interface: in r²SCAN, the cell without the defect is magnetic, which may be an artefact.", "For F as an interstitial, at the interface: the final single point at its highest point along [110] is magnetic, which lowers it by 0.05 eV in r²SCAN, and it wasn't relaxed in that state.", "For F as an interstitial, at the interface: the final single point at its highest point along the normal to [110] is magnetic, which lowers it by 0.05 eV in r²SCAN, and it wasn't relaxed in that state.", "For F as an interstitial, in the perfect crystal: its lowest form also has Si of the clean cell over 0.7 Å from any site, as when the guest pushes an atom aside or takes its place."]}, "run_times": ["search for forms and paths on the learned potential PET-MAD (260 atoms): 18,372 s on 16 vCPUs (AMD EPYC).", "r²SCAN relaxations of forms, paths and saddles in the DFT code, 26 runs (260 atoms): 46 to 412 s each on one H100.", "force constants on the learned potential PET-MAD, from which DFT's optimiser starts, 17 runs (260 atoms): 100 to 377 s each on 8 vCPUs (AMD EPYC, AMD EPYC 9755, Intel Xeon).", "search for forms and paths on the learned potential PET-MAD, 20 runs (97 to 260 atoms): 3 to 3,731 s each on 8 vCPUs (AMD EPYC, AMD EPYC 9755, Intel Xeon).", "r²SCAN single point, with a search for lower electronic states, in the DFT code, 13 runs (259 to 260 atoms): 189 to 313 s each on one H100.", "PBEsol stresses of the perfect crystal, for its lattice, in the DFT code (6 atoms): 76 s on 16 vCPUs (AMD EPYC).", "PBEsol single point, with a search for lower electronic states, in the DFT code, 4 runs (259 to 260 atoms): 56 to 66 s each on one H100.", "RPBE stresses of the perfect crystal, for its lattice, in the DFT code (6 atoms): 59 s on 16 vCPUs (AMD EPYC).", "RPBE single point, with a search for lower electronic states, in the DFT code, 4 runs (259 to 260 atoms): 75 to 78 s each on one H100.", "r²SCAN relaxations of forms, paths and saddles in the DFT code, 10 runs (97 atoms): 222 to 778 s each on 8 vCPUs (AMD EPYC, AMD EPYC 9755, Intel Xeon, Intel Xeon 6975P-C).", "r²SCAN single point, with a search for lower electronic states, in the DFT code, 7 runs (96 to 97 atoms): 511 to 1,112 s each on 8 vCPUs (AMD EPYC 9755, Intel Xeon).", "PBEsol single point, with a search for lower electronic states, in the DFT code, 4 runs (96 to 97 atoms): 291 to 343 s each on 8 vCPUs (AMD EPYC, Intel Xeon).", "RPBE single point, with a search for lower electronic states, in the DFT code, 4 runs (96 to 97 atoms): 208 to 303 s each on 8 vCPUs (AMD EPYC, Intel Xeon)."]}